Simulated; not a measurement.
{"material": "amorphous Ti₀.₈P₀.₂O₂.₁ on Ge", "family": "amorphous insulators on silicon, germanium and other cubic channels", "design": {"channel": "Ge", "host": "Ti", "guest": "P", "share": 0.2, "nitrogen": 0}, "what": "one periodic stack of amorphous Ti₀.₈P₀.₂O₂.₁ and Ge(001), with two interfaces", "formula": "Ti32Ge88O100P8", "method": "A stack is periodic, with two abrupt interfaces on Ge(001), and has no native oxide, interlayer, hydrogen or fixed charge. The insulator has just enough extra anions to take the electrons of the faces' cut bonds. The insulator was melted and quenched between the faces by the learned potential PET-MAD, with every mass set to 25 u, under restraints that keep the channel whole, its back bonds free of anions, the anions apart and the film unpolarised. Then r²SCAN relaxed it for up to about eight steps at one k-point, with the channel's inner planes held, and lined up the two sides by the potentials at their atoms. The insulator's edges are medians over 6 cells of the glass alone, which PET-MAD quenched and r²SCAN relaxed. They are from PBE0 with 1/ε∞ of exact exchange, in one snapshot of PET-MAD's zero-point and 300 K vibrations. The channel's edges are HSE06's at r²SCAN's lattice, with the valence edge raised as spin–orbit coupling raises r²SCAN's. The code is our DFT code, but for the channel's lattice and spin–orbit shift and the glass's ε∞, which are VASP's.", "check_against_measurements": {"summary": "This method failed its check, against internal photoemission from one group on 12 channels and photoemission from seven groups on silicon. Between channels, a change in the insulator's conduction edge over the channel's valence edge was 0.68 eV off (root mean square), where 0.5 was allowed and predicting no change gives 0.70. A change of insulator was 0.69 eV off for electrons, against 0.64, and 0.87 for holes, against 0.92. Without silica, both were about twice as far off as predicting no change. Against internal photoemission, the conduction edges of insulators other than silica lay 0.5 eV too low on silicon, on average, and 0.5 eV too high on germanium. Barriers for holes were 0.7 eV too high on average, and Al₂O₃'s and HfO₂'s on silicon 0.9 to 2.3 eV too high. Nine of the alloy channels weren't compared, SiGe among them. The channel's gap, which the barrier for electrons subtracts, is unchecked, as are the density, the permittivity and the bonds.", "properties": {}}, "caveats": ["The potential feels no long-range field, and it sets where the ions near the interface end up, and so the interface's dipole. Melting eight pairs again in r²SCAN moved their mean barriers by up to 0.7 eV, and the standard errors leave that out.", "A stack has a gap if r²SCAN gives it over 0.3 eV at its one k-point. The others are averaged in, and the mean is unsound if they are the majority.", "By our own rule, a cell is partly crystallised if its cations' strongest Bragg peak is over half a perfect crystal's. Glassy ones have 0.15 to 0.4 of it, and some lie between.", "The hybrid's gaps of these glasses can miss those of real films by about 2 eV either way. Silica's is 9.9 eV against a measured 8.9 (Afanas'ev and Stesmans, 2000)."], "this_stack": {"electron_barrier_ev": 1.628, "hole_barrier_ev": 3.107, "r2scan_gap_at_one_k_point_ev": 0.946}, "mean_of_all_stacks": {"electron_barrier_ev": 1.644, "hole_barrier_ev": 3.087, "percent_with_a_gap": 100.0}, "partly_crystallised": false, "strongest_bragg_peak_of_the_cations": 0.203, "mean_atom_of_the_channel_faces": {"bonds_to_insulator_anions": 2.062, "bonds_to_insulator_cations": 0.0, "bonds_along_the_face": 0.0, "share_with_under_four_bonds": 0.0}, "largest_force_left_ev_angstrom": 0.086, "quench_ps": 14.7, "structure_from_learned_potential": {"lattice_angstrom": [[11.361, 0.0, 0.0], [0.0, 11.361, 0.0], [0.0, 0.0, 33.546]], "sites_fractional": [["Ge", 0.9891, 0.9893, 0.4275], ["Ge", 0.29, 0.2828, 0.4209], ["Ge", 0.0169, 0.5303, 0.423], ["Ge", 0.2317, 0.7302, 0.4247], ["Ge", 0.5269, 0.0209, 0.4239], ["Ge", 0.725, 0.2374, 0.4234], ["Ge", 0.4855, 0.489, 0.4134], ["Ge", 0.7787, 0.7827, 0.4214], ["Ge", 0.1282, 0.3804, 0.3839], ["Ge", 0.3841, 0.1286, 0.3812], ["Ge", 0.127, 0.8796, 0.384], ["Ge", 0.3682, 0.6315, 0.3784], ["Ge", 0.6267, 0.3723, 0.3771], ["Ge", 0.878, 0.1293, 0.3849], ["Ge", 0.6309, 0.883, 0.3805], ["Ge", 0.8794, 0.6343, 0.3799], ["Ge", 0.0025, 0.2527, 0.3415], ["Ge", 0.2527, 0.0024, 0.341], ["Ge", 0.0056, 0.7568, 0.3387], ["Ge", 0.2476, 0.5007, 0.3382], ["Ge", 0.5019, 0.249, 0.3366], ["Ge", 0.756, 0.0065, 0.3391], ["Ge", 0.503, 0.7545, 0.3396], ["Ge", 0.7538, 0.5039, 0.3392], ["Ge", 0.125, 0.125, 0.2963], ["Ge", 0.375, 0.375, 0.2963], ["Ge", 0.125, 0.625, 0.2963], ["Ge", 0.375, 0.875, 0.2963], ["Ge", 0.625, 0.125, 0.2963], ["Ge", 0.875, 0.375, 0.2963], ["Ge", 0.625, 0.625, 0.2963], ["Ge", 0.875, 0.875, 0.2963], ["Ge", 0.0, 0.0, 0.254], ["Ge", 0.25, 0.25, 0.254], ["Ge", 0.0, 0.5, 0.254], ["Ge", 0.25, 0.75, 0.254], ["Ge", 0.5, 0.0, 0.254], ["Ge", 0.75, 0.25, 0.254], ["Ge", 0.5, 0.5, 0.254], ["Ge", 0.75, 0.75, 0.254], ["Ge", 0.125, 0.375, 0.2117], ["Ge", 0.375, 0.125, 0.2117], ["Ge", 0.125, 0.875, 0.2117], ["Ge", 0.375, 0.625, 0.2117], ["Ge", 0.625, 0.375, 0.2117], ["Ge", 0.875, 0.125, 0.2117], ["Ge", 0.625, 0.875, 0.2117], ["Ge", 0.875, 0.625, 0.2117], ["Ge", 0.0, 0.25, 0.1693], ["Ge", 0.25, 0.0, 0.1693], ["Ge", 0.0, 0.75, 0.1693], ["Ge", 0.25, 0.5, 0.1693], ["Ge", 0.5, 0.25, 0.1693], ["Ge", 0.75, 0.0, 0.1693], ["Ge", 0.5, 0.75, 0.1693], ["Ge", 0.75, 0.5, 0.1693], ["Ge", 0.125, 0.125, 0.127], ["Ge", 0.375, 0.375, 0.127], ["Ge", 0.125, 0.625, 0.127], ["Ge", 0.375, 0.875, 0.127], ["Ge", 0.625, 0.125, 0.127], ["Ge", 0.875, 0.375, 0.127], ["Ge", 0.625, 0.625, 0.127], ["Ge", 0.875, 0.875, 0.127], ["Ge", 0.9954, 0.0001, 0.0849], ["Ge", 0.2548, 0.2475, 0.0822], ["Ge", 0.9988, 0.4954, 0.0821], ["Ge", 0.2471, 0.7543, 0.0836], ["Ge", 0.4965, 0.0008, 0.0843], ["Ge", 0.7454, 0.2555, 0.084], ["Ge", 0.4942, 0.5035, 0.085], ["Ge", 0.7536, 0.7434, 0.086], ["Ge", 0.119, 0.3609, 0.0392], ["Ge", 0.3858, 0.1281, 0.0378], ["Ge", 0.134, 0.8943, 0.0422], ["Ge", 0.3645, 0.6186, 0.0414], ["Ge", 0.6217, 0.3869, 0.0435], ["Ge", 0.8624, 0.1205, 0.0437], ["Ge", 0.6143, 0.858, 0.048], ["Ge", 0.8722, 0.6246, 0.0404], ["Ge", 0.0014, 0.2164, 0.9988], ["Ge", 0.2373, 0.042, 0.99], ["Ge", 0.0254, 0.738, 0.006], ["Ge", 0.2225, 0.5097, 0.9981], ["Ge", 0.5187, 0.263, 0.9954], ["Ge", 0.7324, 0.9811, 0.0067], ["Ge", 0.506, 0.729, 0.0008], ["Ge", 0.7183, 0.5285, 0.9984], ["O", 0.6392, 0.6639, 0.8761], ["P", 0.0088, 0.9892, 0.7176], ["O", 0.1165, 0.6832, 0.8513], ["O", 0.0976, 0.1064, 0.9797], ["Ti", 0.9246, 0.4272, 0.5919], ["Ti", 0.0134, 0.4979, 0.8312], ["Ti", 0.4465, 0.206, 0.6467], ["O", 0.9319, 0.4958, 0.4653], ["O", 0.6238, 0.3538, 0.826], ["Ti", 0.0194, 0.6821, 0.6316], ["O", 0.6964, 0.7694, 0.8134], ["Ti", 0.3447, 0.1245, 0.8992], ["O", 0.7101, 0.8602, 0.6582], ["O", 0.2626, 0.0083, 0.6783], ["O", 0.4932, 0.7288, 0.7684], ["O", 0.7199, 0.7325, 0.4678], ["P", 0.3698, 0.8096, 0.5974], ["O", 0.228, 0.42, 0.5867], ["O", 0.8208, 0.1291, 0.8302], ["Ti", 0.2698, 0.5388, 0.6172], ["O", 0.6171, 0.6375, 0.9809], ["Ti", 0.4986, 0.6095, 0.8658], ["O", 0.3609, 0.9223, 0.9023], ["O", 0.3292, 0.6802, 0.594], ["O", 0.3682, 0.5603, 0.7254], ["Ti", 0.3492, 0.6966, 0.7496], ["Ti", 0.1747, 0.255, 0.5906], ["Ti", 0.6357, 0.2565, 0.7408], ["O", 0.4839, 0.5094, 0.9088], ["O", 0.1147, 0.6184, 0.9931], ["O", 0.7427, 0.9512, 0.7723], ["O", 0.9948, 0.1782, 0.887], ["Ti", 0.408, 0.1195, 0.7903], ["O", 0.49, 0.5235, 0.8167], ["Ti", 0.2538, 0.3466, 0.833], ["O", 0.6265, 0.1293, 0.442], ["O", 0.7513, 0.7217, 0.7363], ["O", 0.5161, 0.0578, 0.6508], ["O", 0.4471, 0.2856, 0.6958], ["Ti", 0.6193, 0.0576, 0.9218], ["O", 0.7707, 0.3181, 0.8837], ["O", 0.4435, 0.7899, 0.9548], ["O", 0.204, 0.6971, 0.7743], ["O", 0.8275, 0.9189, 0.8515], ["Ti", 0.7726, 0.3027, 0.9362], ["O", 0.9264, 0.6122, 0.8041], ["O", 0.3118, 0.2168, 0.62], ["O", 0.1873, 0.0747, 0.8867], ["Ti", 0.7862, 0.288, 0.8283], ["P", 0.8968, 0.8518, 0.9407], ["O", 0.3211, 0.8373, 0.7196], ["O", 0.6013, 0.478, 0.6787], ["O", 0.0369, 0.0482, 0.6787], ["O", 0.1501, 0.6032, 0.6467], ["O", 0.4207, 0.8455, 0.5567], ["Ti", 0.8811, 0.0578, 0.8787], ["P", 0.5892, 0.4518, 0.7975], ["O", 0.7596, 0.3154, 0.4671], ["Ti", 0.4527, 0.4497, 0.6963], ["O", 0.0315, 0.3198, 0.6054], ["Ti", 0.1775, 0.5916, 0.8926], ["O", 0.6158, 0.9959, 0.972], ["O", 0.5503, 0.4027, 0.7564], ["O", 0.6975, 0.5305, 0.7897], ["O", 0.1188, 0.0924, 0.6048], ["P", 0.3262, 0.8319, 0.9349], ["O", 0.2487, 0.8938, 0.9664], ["O", 0.1258, 0.627, 0.4421], ["O", 0.2699, 0.8926, 0.6082], ["O", 0.7518, 0.453, 0.9546], ["O", 0.9308, 0.8815, 0.7095], ["O", 0.2397, 0.883, 0.8216], ["O", 0.6086, 0.9253, 0.8872], ["O", 0.522, 0.7081, 0.5007], ["O", 0.0507, 0.4977, 0.8855], ["O", 0.9533, 0.951, 0.9179], ["O", 0.9916, 0.7618, 0.9533], ["O", 0.2841, 0.983, 0.507], ["O", 0.4196, 0.7438, 0.8545], ["O", 0.9706, 0.844, 0.7918], ["O", 0.7706, 0.107, 0.9146], ["O", 0.8013, 0.7878, 0.9173], ["Ti", 0.8119, 0.4405, 0.4954], ["O", 0.8004, 0.4083, 0.6246], ["O", 0.4892, 0.9446, 0.4675], ["Ti", 0.5582, 0.9125, 0.6641], ["O", 0.1439, 0.2227, 0.8331], ["O", 0.4181, 0.3464, 0.9666], ["O", 0.3204, 0.1144, 0.9519], ["O", 0.2892, 0.5004, 0.8689], ["O", 0.1678, 0.2051, 0.5391], ["O", 0.4866, 0.9386, 0.8], ["O", 0.2417, 0.4943, 0.9448], ["P", 0.2633, 0.9587, 0.7199], ["O", 0.8713, 0.3951, 0.541], ["Ti", 0.1167, 0.783, 0.8086], ["O", 0.1312, 0.933, 0.734], ["O", 0.15, 0.4446, 0.8087], ["Ti", 0.7081, 0.8151, 0.8706], ["O", 0.392, 0.3901, 0.4401], ["O", 0.972, 0.5825, 0.5921], ["O", 0.0275, 0.0301, 0.8371], ["Ti", 0.3922, 0.8636, 0.5007], ["O", 0.5573, 0.9036, 0.718], ["O", 0.2577, 0.7279, 0.919], ["P", 0.0931, 0.1268, 0.8602], ["O", 0.846, 0.8941, 0.9817], ["O", 0.7573, 0.2731, 0.7708], ["O", 0.915, 0.2721, 0.9602], ["O", 0.8829, 0.8818, 0.4421], ["O", 0.6383, 0.2281, 0.9624], ["O", 0.9587, 0.0606, 0.7515], ["O", 0.3163, 0.2864, 0.8863], ["Ti", 0.5938, 0.8614, 0.769], ["Ti", 0.8133, 0.7855, 0.6908], ["Ti", 0.8766, 0.9784, 0.7967], ["Ti", 0.6738, 0.3575, 0.652], ["O", 0.0507, 0.0448, 0.4715], ["O", 0.5606, 0.2901, 0.6212], ["O", 0.3001, 0.7725, 0.469], ["O", 0.6881, 0.5511, 0.5066], ["O", 0.3788, 0.0725, 0.8428], ["O", 0.4663, 0.816, 0.6302], ["O", 0.9161, 0.3766, 0.8233], ["O", 0.375, 0.4758, 0.6508], ["O", 0.6988, 0.2486, 0.6908], ["O", 0.5854, 0.5769, 0.4427], ["Ti", 0.3662, 0.4126, 0.9204], ["O", 0.314, 0.0451, 0.7502], ["O", 0.506, 0.1461, 0.9025], ["O", 0.5446, 0.1463, 0.7667], ["O", 0.3534, 0.2736, 0.7993], ["O", 0.0484, 0.8397, 0.6273], ["P", 0.6215, 0.6449, 0.4817], ["Ti", 0.7864, 0.6655, 0.786], ["Ti", 0.3817, 0.8974, 0.8428], ["O", 0.2463, 0.2017, 0.4621], ["Ti", 0.1418, 0.9747, 0.6349], ["Ti", 0.1829, 0.1035, 0.4982], ["O", 0.8938, 0.6736, 0.6661]]}, "structure_after_r2scan": {"lattice_angstrom": [[11.361, 0.0, 0.0], [0.0, 11.361, 0.0], [0.0, 0.0, 33.546]], "sites_fractional": [["Ge", 0.988, 0.9874, 0.4264], ["Ge", 0.2901, 0.2803, 0.4202], ["Ge", 0.017, 0.5303, 0.4228], ["Ge", 0.2319, 0.7277, 0.4239], ["Ge", 0.5271, 0.0212, 0.4227], ["Ge", 0.7241, 0.2361, 0.4225], ["Ge", 0.4827, 0.4861, 0.4133], ["Ge", 0.7789, 0.7824, 0.4206], ["Ge", 0.1266, 0.3785, 0.3846], ["Ge", 0.3836, 0.1282, 0.3804], ["Ge", 0.1275, 0.8785, 0.3841], ["Ge", 0.3678, 0.629, 0.3782], ["Ge", 0.6257, 0.3722, 0.3773], ["Ge", 0.8773, 0.1286, 0.3847], ["Ge", 0.63, 0.8811, 0.3804], ["Ge", 0.879, 0.6331, 0.38], ["Ge", 0.0018, 0.2518, 0.3408], ["Ge", 0.252, 0.0014, 0.34], ["Ge", 0.0054, 0.756, 0.3384], ["Ge", 0.2461, 0.4988, 0.3379], ["Ge", 0.5022, 0.2489, 0.336], ["Ge", 0.755, 0.0053, 0.3387], ["Ge", 0.5021, 0.753, 0.339], ["Ge", 0.7533, 0.5032, 0.3387], ["Ge", 0.125, 0.125, 0.2963], ["Ge", 0.375, 0.375, 0.2963], ["Ge", 0.125, 0.625, 0.2963], ["Ge", 0.375, 0.875, 0.2963], ["Ge", 0.625, 0.125, 0.2963], ["Ge", 0.875, 0.375, 0.2963], ["Ge", 0.625, 0.625, 0.2963], ["Ge", 0.875, 0.875, 0.2963], ["Ge", 0.0, 0.0, 0.254], ["Ge", 0.25, 0.25, 0.254], ["Ge", 0.0, 0.5, 0.254], ["Ge", 0.25, 0.75, 0.254], ["Ge", 0.5, 0.0, 0.254], ["Ge", 0.75, 0.25, 0.254], ["Ge", 0.5, 0.5, 0.254], ["Ge", 0.75, 0.75, 0.254], ["Ge", 0.125, 0.375, 0.2117], ["Ge", 0.375, 0.125, 0.2117], ["Ge", 0.125, 0.875, 0.2117], ["Ge", 0.375, 0.625, 0.2117], ["Ge", 0.625, 0.375, 0.2117], ["Ge", 0.875, 0.125, 0.2117], ["Ge", 0.625, 0.875, 0.2117], ["Ge", 0.875, 0.625, 0.2117], ["Ge", 0.0, 0.25, 0.1693], ["Ge", 0.25, 0.0, 0.1693], ["Ge", 0.0, 0.75, 0.1693], ["Ge", 0.25, 0.5, 0.1693], ["Ge", 0.5, 0.25, 0.1693], ["Ge", 0.75, 0.0, 0.1693], ["Ge", 0.5, 0.75, 0.1693], ["Ge", 0.75, 0.5, 0.1693], ["Ge", 0.125, 0.125, 0.127], ["Ge", 0.375, 0.375, 0.127], ["Ge", 0.125, 0.625, 0.127], ["Ge", 0.375, 0.875, 0.127], ["Ge", 0.625, 0.125, 0.127], ["Ge", 0.875, 0.375, 0.127], ["Ge", 0.625, 0.625, 0.127], ["Ge", 0.875, 0.875, 0.127], ["Ge", 0.9953, 0.9994, 0.0849], ["Ge", 0.2561, 0.2475, 0.0823], ["Ge", 0.9999, 0.4955, 0.0827], ["Ge", 0.2463, 0.7551, 0.0837], ["Ge", 0.4969, 0.0007, 0.0847], ["Ge", 0.746, 0.2557, 0.085], ["Ge", 0.4938, 0.5048, 0.0857], ["Ge", 0.7532, 0.7441, 0.0862], ["Ge", 0.1208, 0.3622, 0.0389], ["Ge", 0.3876, 0.1271, 0.0376], ["Ge", 0.1322, 0.8932, 0.0414], ["Ge", 0.3663, 0.6212, 0.0413], ["Ge", 0.6231, 0.3883, 0.0449], ["Ge", 0.8622, 0.1222, 0.0439], ["Ge", 0.616, 0.8603, 0.0476], ["Ge", 0.8737, 0.6249, 0.0411], ["Ge", 0.0038, 0.2153, 0.0002], ["Ge", 0.2385, 0.0366, 0.9923], ["Ge", 0.0262, 0.7354, 0.0064], ["Ge", 0.2251, 0.5119, 0.9987], ["Ge", 0.5234, 0.2636, 0.9976], ["Ge", 0.7331, 0.984, 0.0066], ["Ge", 0.5102, 0.7281, 0.0016], ["Ge", 0.7217, 0.5276, 0.0004], ["O", 0.659, 0.6536, 0.8745], ["P", 0.0182, 0.9821, 0.7169], ["O", 0.1246, 0.6737, 0.849], ["O", 0.1009, 0.1071, 0.9813], ["Ti", 0.9319, 0.4238, 0.5902], ["Ti", 0.0211, 0.5028, 0.8319], ["Ti", 0.4591, 0.2049, 0.6443], ["O", 0.9319, 0.4962, 0.4655], ["O", 0.6322, 0.3548, 0.8271], ["Ti", 0.0276, 0.6781, 0.6291], ["O", 0.7048, 0.7634, 0.8114], ["Ti", 0.3508, 0.1208, 0.9009], ["O", 0.7238, 0.8594, 0.656], ["O", 0.2704, 0.0073, 0.6775], ["O", 0.5058, 0.7262, 0.7662], ["O", 0.7196, 0.731, 0.467], ["P", 0.3807, 0.8089, 0.5959], ["O", 0.2402, 0.4175, 0.5843], ["O", 0.8301, 0.1262, 0.8305], ["Ti", 0.2806, 0.5385, 0.614], ["O", 0.6201, 0.6348, 0.9824], ["Ti", 0.5152, 0.6039, 0.8655], ["O", 0.371, 0.9215, 0.9037], ["O", 0.3428, 0.6791, 0.591], ["O", 0.3791, 0.5563, 0.7242], ["Ti", 0.3623, 0.6943, 0.7479], ["Ti", 0.1856, 0.253, 0.5883], ["Ti", 0.6477, 0.2512, 0.742], ["O", 0.4926, 0.505, 0.9081], ["O", 0.1186, 0.6205, 0.9912], ["O", 0.7544, 0.9471, 0.7724], ["O", 0.001, 0.1722, 0.8882], ["Ti", 0.4151, 0.1161, 0.7908], ["O", 0.4982, 0.5215, 0.8156], ["Ti", 0.2593, 0.344, 0.8338], ["O", 0.6255, 0.1292, 0.4414], ["O", 0.756, 0.7213, 0.734], ["O", 0.5308, 0.0566, 0.6494], ["O", 0.4496, 0.2833, 0.6929], ["Ti", 0.6193, 0.0356, 0.9184], ["O", 0.7729, 0.3065, 0.8855], ["O", 0.4496, 0.7823, 0.9544], ["O", 0.2195, 0.6973, 0.774], ["O", 0.8357, 0.9142, 0.851], ["Ti", 0.7744, 0.3045, 0.9392], ["O", 0.9309, 0.6128, 0.8028], ["O", 0.326, 0.2149, 0.6169], ["O", 0.1954, 0.0709, 0.886], ["Ti", 0.7938, 0.287, 0.8308], ["P", 0.8969, 0.8546, 0.9417], ["O", 0.3329, 0.836, 0.7183], ["O", 0.6113, 0.4759, 0.6788], ["O", 0.0433, 0.0394, 0.6776], ["O", 0.1602, 0.6007, 0.6437], ["O", 0.43, 0.8512, 0.556], ["Ti", 0.8847, 0.0556, 0.8794], ["P", 0.5962, 0.4473, 0.7968], ["O", 0.7605, 0.3148, 0.4662], ["Ti", 0.4606, 0.4465, 0.6939], ["O", 0.0419, 0.3179, 0.6028], ["Ti", 0.1858, 0.5883, 0.8929], ["O", 0.6189, 0.9916, 0.9704], ["O", 0.5566, 0.3929, 0.7566], ["O", 0.7038, 0.5246, 0.7868], ["O", 0.1302, 0.0892, 0.6043], ["P", 0.3331, 0.829, 0.9352], ["O", 0.2575, 0.8879, 0.9675], ["O", 0.1252, 0.6268, 0.4421], ["O", 0.2781, 0.8862, 0.6084], ["O", 0.7612, 0.456, 0.9561], ["O", 0.9416, 0.8726, 0.7105], ["O", 0.2564, 0.878, 0.8244], ["O", 0.6029, 0.9131, 0.8806], ["O", 0.5246, 0.7069, 0.5012], ["O", 0.0558, 0.4991, 0.8866], ["O", 0.9602, 0.9471, 0.9177], ["O", 0.9845, 0.7578, 0.9541], ["O", 0.2836, 0.976, 0.5061], ["O", 0.4368, 0.7386, 0.8562], ["O", 0.988, 0.8451, 0.7929], ["O", 0.7683, 0.0912, 0.914], ["O", 0.7934, 0.8003, 0.9192], ["Ti", 0.8127, 0.4382, 0.4947], ["O", 0.8147, 0.4063, 0.6261], ["O", 0.4896, 0.9437, 0.4664], ["Ti", 0.5715, 0.911, 0.6621], ["O", 0.1469, 0.2234, 0.8346], ["O", 0.4248, 0.3431, 0.9665], ["O", 0.3193, 0.1097, 0.9524], ["O", 0.294, 0.4949, 0.8693], ["O", 0.1747, 0.202, 0.5378], ["O", 0.4975, 0.9332, 0.7991], ["O", 0.2503, 0.4945, 0.9454], ["P", 0.2734, 0.9565, 0.7189], ["O", 0.8704, 0.3901, 0.5409], ["Ti", 0.1342, 0.7823, 0.8089], ["O", 0.1418, 0.9291, 0.7332], ["O", 0.1542, 0.4427, 0.8096], ["Ti", 0.7163, 0.8092, 0.8681], ["O", 0.3897, 0.3881, 0.4404], ["O", 0.9787, 0.5791, 0.5896], ["O", 0.0361, 0.0281, 0.8368], ["Ti", 0.3966, 0.8596, 0.4993], ["O", 0.5686, 0.904, 0.7161], ["O", 0.2638, 0.7281, 0.9172], ["P", 0.0992, 0.1236, 0.8607], ["O", 0.8527, 0.9039, 0.9825], ["O", 0.7671, 0.2709, 0.7724], ["O", 0.9166, 0.2655, 0.9606], ["O", 0.882, 0.881, 0.4418], ["O", 0.6497, 0.2332, 0.9673], ["O", 0.9683, 0.0557, 0.7504], ["O", 0.3237, 0.2831, 0.8869], ["Ti", 0.6064, 0.8602, 0.767], ["Ti", 0.8244, 0.7811, 0.6887], ["Ti", 0.8902, 0.9752, 0.7969], ["Ti", 0.6853, 0.3562, 0.6522], ["O", 0.0521, 0.0432, 0.4703], ["O", 0.5752, 0.2893, 0.6202], ["O", 0.3054, 0.7672, 0.468], ["O", 0.6894, 0.5491, 0.5054], ["O", 0.3939, 0.0684, 0.8436], ["O", 0.477, 0.8146, 0.629], ["O", 0.9197, 0.3814, 0.8268], ["O", 0.3869, 0.4782, 0.6479], ["O", 0.707, 0.2475, 0.6914], ["O", 0.5817, 0.5775, 0.4423], ["Ti", 0.3733, 0.4101, 0.9208], ["O", 0.323, 0.0412, 0.75], ["O", 0.5134, 0.1406, 0.9059], ["O", 0.5523, 0.1432, 0.7676], ["O", 0.3581, 0.269, 0.8002], ["O", 0.0532, 0.8356, 0.625], ["P", 0.6221, 0.6434, 0.4809], ["Ti", 0.7916, 0.6594, 0.7832], ["Ti", 0.4024, 0.894, 0.8439], ["O", 0.254, 0.1924, 0.4611], ["Ti", 0.1497, 0.97, 0.6338], ["Ti", 0.1858, 0.0972, 0.4966], ["O", 0.9049, 0.6672, 0.6652]]}, "definitions": "The barrier for holes is the channel's valence edge less the insulator's, and that for electrons is the insulator's conduction edge less the channel's. By our own rule, the glass's valence edge passes over one filled level for every 20 anions, which in oxides usually puts it 0.2 to 0.7 eV under the highest, and with nitrogen can put it further. Its conduction edge passes over up to as many empty levels that are spread over fewer than ten atoms.", "run_times": ["r²SCAN and HSE06 on the channel's crystal in our DFT code (8 atoms): 44 s on 16 vCPUs (Intel Xeon).", "melt, quench and vibrations of the glass with PET-MAD, 6 runs (93 atoms): 1,684 to 2,780 s each on 4 vCPUs (AMD EPYC).", "r²SCAN relaxation of the glass in our DFT code, 6 runs (93 atoms): 206 to 872 s each on 16 vCPUs (AMD EPYC, Intel Xeon).", "levels of the glass in our DFT code, once with HSE06 and twice with dielectric-dependent PBE0, 6 runs (93 atoms): 233 to 575 s each on 16 vCPUs (AMD EPYC, Intel Xeon).", "melt and quench of the insulator on the channel with PET-MAD, 10 runs (228 atoms): 474 to 2,053 s each on 16 vCPUs (AMD EPYC, Intel Xeon).", "r²SCAN relaxation of the stack in our DFT code, 10 runs (228 atoms): 266 to 1,125 s each on 16 vCPUs (AMD EPYC, Intel Xeon)."]}